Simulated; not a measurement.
{"formula": "Ti2VSe4", "space_group": "C2/m", "property": "band gap", "method": {"name": "HSE06, without phonons or spin–orbit coupling", "program": "dft", "known_error": "In our tests on 44 magnetic insulators of 3d metals, HSE06 missed the measured gap, mostly an edge of absorption, by 0.7 eV on average, and was usually too wide."}, "notes": ["Whether the gap is direct is judged in the zone of the magnetic cell, which is 4 times as large as the crystal's primitive cell and folds its bands.", "HSE06 can open a false gap in a magnetic chalcogenide, pnictide or intermetallic compound of V, Cr, Fe, Co or Ni that is really a metal, or make a real gap far too wide: in one of our tests three times the measured one.", "The remaining notes are on the crystal's structure and ground state.", "r²SCAN can choose the wrong magnetic order, or give one to a crystal that really has none."], "caution": "The crystal's structure or ground state is in some doubt; see the notes after the results.", "values": {"band_gap_eV": 0.93, "gap_type": "indirect", "least_direct_gap_eV": 1.15}, "structure": {"cell": {"a": 13.615, "b": 3.606, "c": 6.385, "beta": 116.82}, "sites": [["Ti", "4i", 0.2539, 0, 0.2896], ["V", "2a", 0, 0, 0], ["Se", "4i", 0.115, 0, 0.4508], ["Se", "4i", 0.3665, 0, 0.028]], "relaxed_in": "r²SCAN", "starting_structure": "a calculated one from the Materials Project"}, "ground_state": {"method": "r²SCAN", "program": "dft", "energy_above_hull_meV_per_atom": 0, "band_gap_eV": 0.12, "magnetic_order": "antiferromagnetic"}, "notes_on_the_results": {"notes": ["The remaining notes are on the crystal's structure and ground state.", "Learned potentials relaxed some other structures of this formula and put them higher, and DFT didn't calculate them, so one may still be lower.", "In its magnetic order, a distortion shifts atoms by up to 0.10 Å, which is averaged out in the structure that is given.", "Calculated moments can open a gap as narrow as this crystal's in one that is really a metal, as r²SCAN's do in TaSe₂, though a real gap may also be wider."]}, "run_times": {"this_property": ["HSE06 single point with band energies (28 atoms, 12 k-points, bands at 11 k-points, spin-polarised): 2.4 min on 32 vCPUs (AMD EPYC).", "PBEsol+U single point, 2 runs (28 atoms, 6 k-points, spin-polarised): 25 to 33 s each on 4 vCPUs (AMD EPYC).", "PBEsol+U search for the lowest filling of the orbitals (28 atoms, 6 k-points, spin-polarised, light settings): 24 min on 4 vCPUs (AMD EPYC).", "HSE06 single point with band energies (28 atoms, 12 k-points, bands at 11 k-points, spin-polarised): 14 min on 32 vCPUs (AMD EPYC).", "Together these used 10 vCPU-hours."]}}